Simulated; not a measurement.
{"formula": "Sr2ScGaO5", "space_group": "Ima2", "property": "spontaneous polarisation and its reversal", "method": {"name": "r²SCAN, by the Berry phase along a path from a relaxed non-polar structure, at 0 K", "program": "The DFT code, with our own scripts for that structure, the path, the branch and the barrier", "known_error": "In our tests on 22 ferroelectric phases, the polarisation at 0 K was typically 28% from the one measured at finite temperature and usually too high, by half or more in all five with barriers under 5 meV per atom. At worst it was 6.6 times the measured one in SrBi₂Ta₂O₉ and 3.5 times in Sn₂P₂S₆, or 1.9 and 2.3 times other published values, which we took up only after seeing those misses. No measurement tests the barrier or the field."}, "notes": ["The polarisation is the change from the reference, a non-polar structure halfway to the reversed crystal, on the one branch that the Berry phase follows over 6 points of a path from there to the crystal, which are interpolated and not relaxed. It is the charge that this route carries, and one that moves other atoms, or turns whole molecules, can give another size or the opposite sign.", "The reference was relaxed with its symmetry held, and is given with its own axes, origin and order of sites.", "The reference is the top of the path. Another route could be easier.", "The ideal field comes from the path's steepest slope of the energy against the polarisation, with the whole crystal turning over at once. Real crystals switch at far lower fields, by moving the walls between domains, if they don't break down first.", "The remaining notes are on the crystal's structure and ground state.", "The gap in r²SCAN is typically 20 to 30% too narrow, by our tests."], "structure": {"cell": {"a": 15.11, "b": 5.925, "c": 5.697}, "sites": [["Sr", "8c", 0.1116, 0.0205, 0], ["Sc", "4a", 0, 0, 0.4937], ["Ga", "4b", 0.25, 0.5722, 0.0237], ["O", "4b", 0.25, 0.6593, 0.3445], ["O", "8c", 0.012, 0.7465, 0.2458], ["O", "8c", 0.1441, 0.0663, 0.472]], "relaxed_in": "r²SCAN", "starting_structure": "a calculated one from the Materials Project"}, "values": {"spontaneous_polarisation_μC_per_cm2": 1.0, "switching_barrier_upper_bound_meV_per_atom": 20.0, "polar_well_depth_upper_bound_meV_per_atom": 20.0, "ideal_switching_field_upper_bound_MV_per_cm": 369, "its_components_along_the_axes_μC_per_cm2": {"c": -1.0}, "quanta_between_branches_μC_per_cm2": {"c": 35.8}, "shifts_along_the_polarisation_Å": {"Sr": 0.03, "Sc": 0.07, "Ga": -0.1, "O1": -0.5, "O2": 0.06, "O3": 0.19}, "reference_band_gap_eV": 3.36, "reference_energy_above_the_crystal_meV_per_atom": 20.0, "reference_structure": {"space_group": "Imma", "cell": {"a": 5.759, "b": 14.968, "c": 5.882}, "sites": [["Sr", "8h", 0, 0.116, 0.4999], ["Sc", "4a", 0, 0, 0], ["Ga", "4e", 0, 0.25, 0.0505], ["O", "4c", 0.25, 0.25, 0.25], ["O", "8g", 0.25, 0.0174, 0.25], ["O", "8h", 0, 0.1425, 0.9114]]}}, "ground_state": {"method": "r²SCAN", "program": "dft", "energy_above_hull_meV_per_atom": 0, "magnetic_order": "none"}, "notes_on_the_results": {"notes": ["The shifts of the crystal's sites run from the reference to the crystal, and are measured from the mean of the O atoms. The largest shift in any direction is 0.74 Å, of O.", "The path has a gap at every point that was calculated.", "Another reference, in space group Imma, lies 81.7 meV per atom above the crystal. Its unrelaxed path's barrier is 81.7 meV per atom. By that route the polarisation would be 34.8 μC/cm² along +c, since other atoms end in other places, and so more or less charge is carried across the crystal."]}, "run_times": {"this_property": ["The learned potential PET-OMat, screening of polarisation-switching paths (18 atoms, 2 paths): 15 s on 4 vCPUs (AMD EPYC).", "r²SCAN relaxation, 2 runs (18 atoms, 32 k-points): 44 s (8 steps) and 45 s (9 steps) on 4 vCPUs (AMD EPYC).", "r²SCAN single point, 2 runs (18 atoms, 147 k-points): 11 to 12 s each on 4 vCPUs (AMD EPYC).", "r²SCAN single point with band energies, 2 runs (18 atoms, 32 k-points, bands at 61 k-points): 10 to 14 s each on 16 vCPUs (Intel Xeon).", "r²SCAN single point with band energies, 2 runs (18 atoms, 32 k-points, bands at 8 k-points): 9 to 21 s each on 4 vCPUs (Intel Xeon).", "r²SCAN single point with Berry-phase polarisation, 12 runs (18 atoms, 5×5×5 k-mesh): 32 to 57 s each on 4 vCPUs (AMD EPYC), summing to 9.3 min.", "Together these used 54 vCPU-minutes."]}}